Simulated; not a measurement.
{"formula": "CuBSe2", "space_group": "Pna2_1", "property": "effective masses", "method": {"name": "r²SCAN without spin–orbit coupling or phonons, as the bare bands' conductivity masses, averaged over each edge's carriers at 300 K", "program": "The DFT code and BoltzTraP2 26.3.1", "known_error": "In our tests against HSE06 with spin–orbit coupling, r²SCAN's mean masses were 8% off for the electrons of 12 semiconductors and 13% off for the holes of nine, which were mostly too light."}, "notes": ["A carrier's mass is the harmonic mean over directions.", "The distance to the next band is the least at one k-point, among the states within 0.1 eV of the edge.", "Coordinates of k are in the reciprocal axes of the conventional cell.", "The remaining notes are on the crystal's structure and ground state.", "r²SCAN puts Cu's and Ag's filled d levels too high, so such a compound's gap is typically 0.6 to 1.1 eV too narrow, and can close."], "values": {"electron_mass_mₑ": 0.59, "electron_masses_by_direction_mₑ": {"along c": 0.33, "along b": 0.68, "along a": 1.8}, "electron_density_of_states_mass_mₑ": 1.4, "effective_density_of_conduction_states_at_300_K_per_cm3": 4.1e+19, "conduction_bottom_at": "near k = (0, 0, 0.33)", "distance_to_the_next_conduction_band_eV": 0.33, "hole_mass_mₑ": 0.52, "hole_masses_by_direction_mₑ": {"along a": 0.25, "along b": 1.2, "along c": 1.3}, "hole_density_of_states_mass_mₑ": 0.68, "effective_density_of_valence_states_at_300_K_per_cm3": 1.4e+19, "valence_top_at": "Γ", "distance_to_the_next_valence_band_eV": 0.11}, "structure": {"cell": {"a": 6.137, "b": 7.381, "c": 5.986}, "sites": [["Cu", "4a", 0.0876, 0.1257, 0], ["B", "4a", 0.0647, 0.6266, 0.0084], ["Se", "4a", 0.0577, 0.6044, 0.6558], ["Se", "4a", 0.1072, 0.144, 0.607]], "relaxed_in": "r²SCAN", "starting_structure": "a calculated one from the Alexandria database"}, "ground_state": {"method": "r²SCAN", "program": "dft", "energy_above_hull_meV_per_atom": 44, "magnetic_order": "none"}, "run_times": {"this_property": ["r²SCAN single point with band energies, 2 runs (16 atoms, 36 k-points): 17 s (bands at 1 k-point) and 33 s (bands at 45 k-points) on 4 vCPUs (AMD EPYC).", "r²SCAN single point with band energies, 5 runs (16 atoms, 36 k-points): from 35 s to 51 s (both of those: bands at 320 k-points) on 16 vCPUs (AMD EPYC), summing to 3.3 min.", "BoltzTraP2, band interpolation and Boltzmann transport (16 atoms, 7 bands, 784 irreducible k-points): 18 s on 4 vCPUs (Intel Xeon).", "Together these used 58 vCPU-minutes."]}}